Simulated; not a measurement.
{"formula": "MnCo4", "space_group": "I4/m", "property": "magnetic ground state among collinear orders", "method": {"name": "r²SCAN", "program": "dft", "known_error": "On metals of V to Ni other than oxides and halides in our tests, it told rightly whether a magnet has a net moment or is an antiferromagnet in 82 of 96, made strong magnets' net moments 14% too large on average, and gave moments to 13 of 22 that have no magnetic order. Its competing phases and elements may have used one too. Put on one zero, their energies agreed within 0.13 meV per atom in nine of ten, but about one magnetic run in fifty ended in another state."}, "notes": ["The moments are spins alone, and a site's is that within a sphere whose radius is about 0.4 of its atom's shortest bond.", "Moments that are too large can reverse the polarisation's sign, as they do in iron.", "r²SCAN puts the magnetic metals Cr, Fe and Co too low in energy beside many of their compounds, so one that has been made can seem unstable, most of all where that element is among its competing phases.", "In our tests r²SCAN made most magnetic metals' net moments too large, a few by over half. A weak moment can be several times too large, and even a large one may not be real."], "caution": "Some of these results are doubtful; see the notes after them.", "values": {"magnetic_order": "ferromagnetic", "kind_of_order_is_decided_in_this_method": true, "net_moment_μB_per_formula_unit": 10.69, "magnetisation_T": 2.18, "site_moments_μB": {"Mn": 3.42, "Co": 1.92}, "spin_polarisation_at_fermi_level_percent": -57, "list_of_orders": [{"order": "parallel spins", "energy_meV_per_magnetic_atom": 0}, {"order": "Co opposed to Mn (spins opposed in none of the Co–Co pairs at 2.41 Å, none at 2.49 Å, all of the Co–Mn pairs at 2.51 Å and none of the Co–Co pairs at 2.52 Å)", "energy_meV_per_magnetic_atom": 114}, {"order": "spins opposed in none of the Co–Co pairs at 2.41 Å, none at 2.49 Å, none of the Co–Mn pairs at 2.51 Å and half of the Co–Co pairs at 2.52 Å", "energy_meV_per_magnetic_atom": 141}, {"order": "spins opposed in all of the Co–Co pairs at 2.41 Å, none at 2.49 Å, half of the Co–Mn pairs at 2.51 Å and half of the Co–Co pairs at 2.52 Å", "energy_meV_per_magnetic_atom": 174}]}, "structure": {"cell": {"a": 5.549, "c": 3.718}, "sites": [["Mn", "2a", 0, 0, 0], ["Co", "8h", 0.1966, 0.4078, 0]], "relaxed_in": "r²SCAN", "starting_structure": "a calculated one from the Alexandria database"}, "ground_state": {"method": "r²SCAN", "program": "dft", "energy_above_hull_meV_per_atom": 106}, "notes_on_the_results": {"notes": ["By their coarse meshes of k-points, the list's energies can be several meV off.", "The polarisation is averaged over about 0.1 eV, and is negative since it favours the minority spin.", "This is the lowest state found from ten collinear starts. The list's distances and energies, per Mn or Co atom, are from rougher runs with fewer k-points, on the structure relaxed from parallel spins. With the two compared states relaxed and with the full k-points, the best other state lies 106 meV per Mn or Co atom higher. The list leaves out further states, from +175 up."]}}